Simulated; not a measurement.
{"formula": "CaIn2Bi2", "space_group": "P6_3/mmc", "property": "relaxed structure and formation energy", "method": {"name": "r²SCAN+rVV10", "program": "our DFT code"}, "notes": ["A learned potential took the relaxation's first steps, and DFT finished it. No distortion of lower symmetry was looked for, except any that an order of spins or orbitals brings, so the crystal may be unstable against one.", "The values with spin–orbit coupling rest on a further run, with no atom moved. All the others leave it out. In our tests on six compounds, our DFT code and VASP differed by 0.01 eV per atom on average in the coupling's effect on the formation energy.", "The hull is built from a list of measured and predicted phases of these elements, in the same method. Most of those were relaxed by a learned potential and then loosely by DFT, which in a few left the potential's cell as it was.", "Without spin–orbit coupling, which lowers free atoms of Tl, Pb, Bi and Po, the cohesive energy is too high.", "The states at the Fermi level are averaged over about 0.1 eV.", "The formation energy is relative to fcc Ca, fcc In and rhombohedral Bi.", "Our list of phases has no other structure of this formula, so none was compared."], "structure": {"cell": {"a": 4.577, "c": 18.593}, "sites": [["Ca", "2a", 0, 0, 0], ["In", "4f", "1/3", "2/3", 0.1747], ["Bi", "4f", "1/3", "2/3", 0.6044]], "relaxed_in": "r²SCAN+rVV10", "before_relaxation": {"source": "a calculated one, made by putting other elements into a structure from the Materials Project or the Crystallography Open Database and relaxing it with the learned potential PET-OMat", "space_group": "P6_3/mmc", "cell": {"a": 4.718, "c": 18.562}, "sites": [["Ca", "2a", 0, 0, 0], ["In", "4f", "1/3", "2/3", 0.1729], ["Bi", "4f", "1/3", "2/3", 0.6039]]}}, "values": {"formation_energy_eV_per_atom": -0.416, "energy_above_hull_meV_per_atom": 3, "cohesive_energy_eV_per_atom": 2.94, "band_gap_eV": 0.0, "states_at_fermi_level_per_eV_per_atom": 0.05, "unenhanced_sommerfeld_coefficient_mJ_per_K2_per_mol_of_atoms": 0.12, "density_g_per_cm3": 6.77, "volume_Å3_per_atom": 33.74, "magnetic_order": "none", "formation_energy_with_spin_orbit_eV_per_atom": -0.402, "band_gap_with_spin_orbit_eV": 0.0, "states_at_fermi_level_with_spin_orbit_per_eV_per_atom": 0.1, "dimensions_of_bonding": 3, "is_polar": false, "nearest_neighbours_Å": {"In–In": 2.8, "In–Bi": 2.95, "Ca–Bi": 3.28}, "neighbours": {"Ca": "6 Bi at 3.28 Å [octahedron]", "In": "1 In at 2.80 Å and 3 Bi at 2.95 Å", "Bi": "3 In at 2.95 Å and 3 Ca at 3.28 Å"}, "lowest_mixture_of_other_formulas": [{"formula": "Ca5In2Bi6", "space_group": "Pbam", "share_of_atoms": 0.52, "formation_energy_eV_per_atom": -0.781, "structure_is_by_analogy": true}, {"formula": "InBi", "space_group": "F-43m", "share_of_atoms": 0.32, "formation_energy_eV_per_atom": -0.04, "structure_is_from": "the Materials Project"}, {"formula": "In", "share_of_atoms": 0.16}], "energy_above_that_mixture_meV_per_atom": 3}, "notes_on_the_results": {"notes": ["The InBi in the mixture lies 13 meV per atom below a measured form, which is in space group P4/nmm (COD 9008957).", "The relaxed crystal is itself among the listed phases, one built by analogy with a form of CaIn₂P₂.", "No moments survive from a start with parallel spins.", "It has no gap, as the valence and conduction bands overlap, by at least 0.51 eV.", "With spin–orbit coupling it has no gap, as the valence and conduction bands overlap by at least 0.58 eV. Without it there is none, as they overlap by at least 0.51 eV. The two overlaps come from different k-points, so a change in them needn't all be the coupling's."], "on_the_method": {"known_error": "On compounds with a large volume per atom in our tests, it missed measured formation enthalpies by 0.06 eV per atom and volumes by 1.7% on average. Its competing phases and elements may have used any of our builds. Put on one zero, their energies agreed within 0.13 meV per atom in nine of ten, but about one magnetic run in fifty ended in another state."}}, "run_times": {"relaxation_and_ground_state": ["The learned potential PET-MAD, first guess at the structure, which DFT may not use (10 atoms): 12 s on 4 vCPUs (AMD EPYC).", "Our DFT code, r²SCAN+rVV10 single point, 4 runs (10 atoms): from 10 s (128 k-points, light settings) to 17 s (363 k-points) on 4 vCPUs (AMD EPYC), summing to 55 s.", "Our DFT code, r²SCAN+rVV10 relaxation, 2 runs (10 atoms): 8 s (128 k-points, 4 steps) and 10 s (98 k-points, 6 steps) on 16 vCPUs (AMD EPYC).", "Our DFT code, r²SCAN+rVV10 single point with band energies, 4 runs (10 atoms, 243 k-points): from 7 s (bands at 22 k-points) to 10 s (bands at 217 k-points) on 16 vCPUs (AMD EPYC), summing to 34 s.", "Our DFT code, r²SCAN+rVV10 single point with density of states (10 atoms, 98 k-points, 784-point k-mesh for the density of states): 12 s on 16 vCPUs (AMD EPYC).", "Our DFT code, r²SCAN+rVV10+SOC single point with density of states (10 atoms, 98 k-points, 784-point k-mesh for the density of states): 23 s on 16 vCPUs (AMD EPYC).", "Our DFT code, r²SCAN+rVV10+SOC single point with band energies (10 atoms, 98 k-points, bands at 9 k-points): 11 s on 16 vCPUs (AMD EPYC).", "Together these used 31 vCPU-minutes."]}}